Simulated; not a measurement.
{"series": "Wet etching of Si(SiH₃)F₂–SiH₃ by HO₂⁻, as an oxidant", "what_changes": "the number of explicit waters", "about": "These values are gathered from the members' own records, and the series may have further members that aren't given here. A pair of members is compared in the methods that have both. The methods disagree on it if two put it in opposite orders, each by more than any stated margin, and it's otherwise too close to tell if one is within that margin. Signs are counted likewise. A percentage is null where the mean size is within the margin. Agreement between methods doesn't show that they're right.", "quantities": [{"quantity": "the free-energy barrier at 25 °C, in kJ/mol, as the largest rise from the separate reactants, their complex or an intermediate", "methods_and_checks": ["Each cluster is a free molecule, whose name gives the bond that breaks after a dash, or as atoms 1 and 2 of its SMILES, and one step's rate isn't a film's etch rate. The functionals' values are def2-TZVPD single points by PySCF 2.15.1, in SMD water unless another continuum is named, on B3LYP-D4's structures, which a learned potential proposed, and with B3LYP-D4's vibrations. Any CCSD(T) is Psi4 1.11's DLPNO, with MP2's correction to the basis limit and ωB97M-V's solvation. The separate reactants are the cluster alone, and the etchant with its waters, each at 1 mol/L but for water, which is pure. Every method's barrier is along the path whose top is the lowest found by ωB97M-V, though it may start from a minimum beside that path, and every method's highest free energy is on that same path, which needn't be the lowest by the other methods. These calculations missed their check against measurements. ωB97M-V's barriers are 13 kJ/mol (17%) off on average for molecules in water, and order 49 of 53 clearly different pairs rightly, but its differences are about as far off as the measured ones are large. Against films' etch rates it's 27 kJ/mol (30%) off for Si, Ge and their compounds, and 44 (54%) too low for metals' oxides. It orders only 24 of 35 clear pairs of films rightly, and wrongly makes nitride faster than silica in dilute HF, and Ge slower than Si in H₂O₂.", {"for": ["1 further water molecule"], "about": "The continuum alone hydrates a small ion too weakly, so with few waters the separate reactants lie too high, by tens of kJ/mol where there are none, and the levels above them are too low. The barrier can still be much higher, with so little water to carry a proton or hydrate the group that leaves."}, "In our oxidations by peroxides, ωB97M-V is on average 14 kJ/mol (about 12% of the barrier) above CCSD(T) at 100 highest saddles whose O–O is over 1.7 Å, by up to 49, but on average level with it at 292 shorter ones. So a barrier with a long O–O is probably too high, and its choice between two mechanisms with unlike O–O lengths is unreliable.", "The products' complex is the lowest oxidised form that was found, which may lie further steps beyond the last saddle."], "members": [{"member": "1 further water molecule", "note": "Oxidation in several steps.", "ωB97M-V": 27.3, "PBE0-D3(BJ)": 26.1, "r²SCAN-D4": 20.2, "LC-ωPBE-D3(BJ)": 41.2, "CCSD(T)": 24.7, "ωB97M-V in C-PCM": 27.6}, {"member": "2 further water molecules", "note": "Oxidation in several steps.", "ωB97M-V": 27.7, "PBE0-D3(BJ)": 27.2, "r²SCAN-D4": 23.3, "LC-ωPBE-D3(BJ)": 40.6, "CCSD(T)": 28.5, "ωB97M-V in C-PCM": 30.1}, {"member": "3 further water molecules", "note": "Oxidation in several steps. Its record lists a doubt.", "ωB97M-V": 31.6, "PBE0-D3(BJ)": 40.7, "r²SCAN-D4": 32.9, "LC-ωPBE-D3(BJ)": 44.4, "CCSD(T)": 41.0, "ωB97M-V in C-PCM": 31.9}, {"member": "4 further water molecules", "note": "Oxidation in several steps. Its record lists a doubt.", "ωB97M-V": 36.0, "PBE0-D3(BJ)": 39.4, "r²SCAN-D4": 33.7, "LC-ωPBE-D3(BJ)": 49.5, "ωB97M-V in C-PCM": 35.2}, {"member": "6 further water molecules", "note": "Oxidation in several steps. Its record lists a doubt.", "ωB97M-V": 31.4, "PBE0-D3(BJ)": 30.7, "r²SCAN-D4": 29.4, "LC-ωPBE-D3(BJ)": 48.0, "ωB97M-V in C-PCM": 31.6}], "agreement": {"margin": 4.0, "all methods": {"on_each_member's_sign": {"agree": 5, "disagree": 0}, "on_each_pair's_order": {"agree": 2, "disagree": 0, "too_close_to_tell": 8}}, "PBE0-D3(BJ) against ωB97M-V": {"on_each_member's_sign": {"agree": 5, "disagree": 0}, "on_each_pair's_order": {"agree": 5, "disagree": 0, "too_close_to_tell": 5}, "mean_difference": 2.02, "mean_absolute_difference_as_percent_of_the_mean_size": 9.7, "mean_absolute_difference_in_changes_between_members_as_percent_of_their_mean_size": 116.0}, "r²SCAN-D4 against ωB97M-V": {"on_each_member's_sign": {"agree": 5, "disagree": 0}, "on_each_pair's_order": {"agree": 5, "disagree": 0, "too_close_to_tell": 5}, "mean_difference": -2.9, "mean_absolute_difference_as_percent_of_the_mean_size": 11.1, "mean_absolute_difference_in_changes_between_members_as_percent_of_their_mean_size": 90.1}, "LC-ωPBE-D3(BJ) against ωB97M-V": {"on_each_member's_sign": {"agree": 5, "disagree": 0}, "on_each_pair's_order": {"agree": 4, "disagree": 0, "too_close_to_tell": 6}, "mean_difference": 13.9, "mean_absolute_difference_as_percent_of_the_mean_size": 45.3, "mean_absolute_difference_in_changes_between_members_as_percent_of_their_mean_size": 40.4}, "ωB97M-V in C-PCM against ωB97M-V": {"on_each_member's_sign": {"agree": 5, "disagree": 0}, "on_each_pair's_order": {"agree": 3, "disagree": 0, "too_close_to_tell": 7}, "mean_difference": 0.48, "mean_absolute_difference_as_percent_of_the_mean_size": 2.6, "mean_absolute_difference_in_changes_between_members_as_percent_of_their_mean_size": 30.5}, "CCSD(T) against ωB97M-V": {"on_each_member's_sign": {"agree": 3, "disagree": 0}, "on_each_pair's_order": {"agree": 1, "disagree": 0, "too_close_to_tell": 2}, "mean_difference": 2.53, "mean_absolute_difference_as_percent_of_the_mean_size": 14.8, "mean_absolute_difference_in_changes_between_members_as_percent_of_their_mean_size": null}}}, {"quantity": "the path's highest free energy above the separate reactants at 25 °C, in kJ/mol", "methods_and_checks": ["Each cluster is a free molecule, whose name gives the bond that breaks after a dash, or as atoms 1 and 2 of its SMILES, and one step's rate isn't a film's etch rate. The functionals' values are def2-TZVPD single points by PySCF 2.15.1, in SMD water unless another continuum is named, on B3LYP-D4's structures, which a learned potential proposed, and with B3LYP-D4's vibrations. Any CCSD(T) is Psi4 1.11's DLPNO, with MP2's correction to the basis limit and ωB97M-V's solvation. The separate reactants are the cluster alone, and the etchant with its waters, each at 1 mol/L but for water, which is pure. Every method's barrier is along the path whose top is the lowest found by ωB97M-V, though it may start from a minimum beside that path, and every method's highest free energy is on that same path, which needn't be the lowest by the other methods. These calculations missed their check against measurements. ωB97M-V's barriers are 13 kJ/mol (17%) off on average for molecules in water, and order 49 of 53 clearly different pairs rightly, but its differences are about as far off as the measured ones are large. Against films' etch rates it's 27 kJ/mol (30%) off for Si, Ge and their compounds, and 44 (54%) too low for metals' oxides. It orders only 24 of 35 clear pairs of films rightly, and wrongly makes nitride faster than silica in dilute HF, and Ge slower than Si in H₂O₂.", {"for": ["1 further water molecule"], "about": "The continuum alone hydrates a small ion too weakly, so with few waters the separate reactants lie too high, by tens of kJ/mol where there are none, and the levels above them are too low. The barrier can still be much higher, with so little water to carry a proton or hydrate the group that leaves."}, "In our oxidations by peroxides, ωB97M-V is on average 14 kJ/mol (about 12% of the barrier) above CCSD(T) at 100 highest saddles whose O–O is over 1.7 Å, by up to 49, but on average level with it at 292 shorter ones. So a barrier with a long O–O is probably too high, and its choice between two mechanisms with unlike O–O lengths is unreliable.", "The products' complex is the lowest oxidised form that was found, which may lie further steps beyond the last saddle."], "members": [{"member": "1 further water molecule", "ωB97M-V": 19.4, "PBE0-D3(BJ)": 26.1, "r²SCAN-D4": 20.2, "LC-ωPBE-D3(BJ)": 25.1, "CCSD(T)": 24.7, "ωB97M-V in C-PCM": 14.3}, {"member": "2 further water molecules", "ωB97M-V": 21.6, "PBE0-D3(BJ)": 27.2, "r²SCAN-D4": 23.3, "LC-ωPBE-D3(BJ)": 28.3, "CCSD(T)": 28.5, "ωB97M-V in C-PCM": 21.9}, {"member": "3 further water molecules", "ωB97M-V": 31.6, "PBE0-D3(BJ)": 40.7, "r²SCAN-D4": 32.9, "LC-ωPBE-D3(BJ)": 38.9, "CCSD(T)": 41.0, "ωB97M-V in C-PCM": 31.5}, {"member": "4 further water molecules", "ωB97M-V": 36.0, "PBE0-D3(BJ)": 39.4, "r²SCAN-D4": 33.7, "LC-ωPBE-D3(BJ)": 42.3, "ωB97M-V in C-PCM": 33.9}, {"member": "6 further water molecules", "ωB97M-V": 31.4, "PBE0-D3(BJ)": 30.7, "r²SCAN-D4": 29.4, "LC-ωPBE-D3(BJ)": 34.0, "ωB97M-V in C-PCM": 22.6}], "agreement": {"margin": 4.0, "all methods": {"on_each_member's_sign": {"agree": 5, "disagree": 0}, "on_each_pair's_order": {"agree": 6, "disagree": 0, "too_close_to_tell": 4}}, "PBE0-D3(BJ) against ωB97M-V": {"on_each_member's_sign": {"agree": 5, "disagree": 0}, "on_each_pair's_order": {"agree": 6, "disagree": 0, "too_close_to_tell": 4}, "mean_difference": 4.82, "mean_absolute_difference_as_percent_of_the_mean_size": 18.2, "mean_absolute_difference_in_changes_between_members_as_percent_of_their_mean_size": 53.0}, "r²SCAN-D4 against ωB97M-V": {"on_each_member's_sign": {"agree": 5, "disagree": 0}, "on_each_pair's_order": {"agree": 7, "disagree": 0, "too_close_to_tell": 3}, "mean_difference": -0.1, "mean_absolute_difference_as_percent_of_the_mean_size": 5.8, "mean_absolute_difference_in_changes_between_members_as_percent_of_their_mean_size": 26.2}, "LC-ωPBE-D3(BJ) against ωB97M-V": {"on_each_member's_sign": {"agree": 5, "disagree": 0}, "on_each_pair's_order": {"agree": 7, "disagree": 0, "too_close_to_tell": 3}, "mean_difference": 5.72, "mean_absolute_difference_as_percent_of_the_mean_size": 20.4, "mean_absolute_difference_in_changes_between_members_as_percent_of_their_mean_size": 24.1}, "ωB97M-V in C-PCM against ωB97M-V": {"on_each_member's_sign": {"agree": 5, "disagree": 0}, "on_each_pair's_order": {"agree": 6, "disagree": 0, "too_close_to_tell": 4}, "mean_difference": -3.16, "mean_absolute_difference_as_percent_of_the_mean_size": 11.7, "mean_absolute_difference_in_changes_between_members_as_percent_of_their_mean_size": 53.7}, "CCSD(T) against ωB97M-V": {"on_each_member's_sign": {"agree": 3, "disagree": 0}, "on_each_pair's_order": {"agree": 2, "disagree": 0, "too_close_to_tell": 1}, "mean_difference": 7.2, "mean_absolute_difference_as_percent_of_the_mean_size": 29.8, "mean_absolute_difference_in_changes_between_members_as_percent_of_their_mean_size": 33.6}}}]}